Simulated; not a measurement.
{"formula": "BaMg2Ga2N4", "space_group": "Cm", "property": "large polarons", "method": {"name": "r²SCAN, by Fröhlich's model and Feynman's solution of it, from the band masses, the Born charges and the vibrations at Γ", "program": "dft", "known_error": "In our tests on six simple semiconductors and halides, the electrons' coupling lay within 20% of the value that follows from measurements in five (listed by Devreese, arXiv:cond-mat/0004497) and was half of it in CuCl (whose measured phonon we took from memory), and holes, edges of d or f bands and compounds of Pb, Bi or Po weren't tested."}, "notes": ["Masses are in electron masses, at the polar phonons' energy from each band edge, and α is the Fröhlich coupling. The model leaves out short-range forces, which can trap a carrier whatever its α.", "The remaining notes are on the crystal's structure and ground state.", "The gap in r²SCAN is typically 20 to 30% too narrow, by our tests."], "values": {"electron_frohlich_coupling": 0.901, "electron_polaron_binding_meV": 52, "electron_polaron_mass_m_e": 0.29, "hole_frohlich_coupling": 2.28, "hole_polaron_binding_meV": 133, "hole_polaron_mass_m_e": 3.4, "mean_longitudinal_polar_phonon_meV": 57}, "structure": {"cell": {"a": 11.835, "b": 3.412, "c": 8.397, "beta": 134.81}, "sites": [["Ba", "2a", 0, 0, 0], ["Mg", "2a", 0.1766, 0, 0.5504], ["Mg", "2a", 0.636, 0, 0.8142], ["Ga", "2a", 0.3692, 0, 0.1799], ["Ga", "2a", 0.813, 0, 0.4547], ["N", "2a", 0.2498, 0, 0.8574], ["N", "2a", 0.3962, 0, 0.6272], ["N", "2a", 0.5958, 0, 0.3595], ["N", "2a", 0.7859, 0, 0.1969]], "relaxed_in": "r²SCAN", "starting_structure": "a calculated one, made by putting other elements into a structure from the Materials Project or the Crystallography Open Database and relaxing it with the learned potential PET-OMat"}, "ground_state": {"method": "r²SCAN", "program": "dft", "energy_above_hull_meV_per_atom": 0, "magnetic_order": "none"}, "notes_on_the_results": {"notes": ["ε∞ is 5.79 and ε₀ is 16.2, and 1/ε∞ − 1/ε₀, as a mean over directions, is 0.111. The longitudinal polar modes that screen most lie between 16 and 86 meV. One mean stands for them only roughly.", "Electrons, at Γ: the conductivity mass is 0.25, and α uses ⟨√m⟩² = 0.25. Summed over the polar modes, α is 0.90, and with a mean phonon of 57 meV the length √(ħ/2mω) is 16.4 Å. The polaron is bound by 51.8 meV, and its mass is 0.29.", "Holes, at Γ: the conductivity mass is 2.2, and α uses ⟨√m⟩² = 1.6, over 3 bands. Summed over the polar modes, α is 2.28, and with a mean phonon of 57 meV the length √(ħ/2mω) is 6.5 Å. The polaron is bound by 133 meV, and its mass is 3.4. The bands' mixing, which is left out, would make the polaron heavier. By direction and band, the masses run from about 0.23 to 4.7 or more, so one mass stands for them only roughly."]}, "run_times": {"this_property": ["r²SCAN DFPT Γ-point phonons, permittivity and Born charges with their ground state (9 atoms, 144 k-points, further k-points of its own for the field's response): 33 s on 16 vCPUs (AMD EPYC).", "r²SCAN single point with band energies, 2 runs (9 atoms, 81 k-points): 9 s (bands at 11 k-points) and 21 s (bands at 105 k-points) on 4 vCPUs (AMD EPYC).", "Together these used 11 vCPU-minutes."]}}